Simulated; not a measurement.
{"formula": "SrSnTeO6", "space_group": "P312", "property": "point defect", "of": {"defect": "Sn on Te's site"}, "method": {"name": "r²SCAN supercell at one k-point, searched from several starting structures in PBEsol, relaxed in VASP, given its energies by single points in our DFT code, corrected for its size, and set against HSE06's band edges", "program": "VASP 6.6.1 for the supercells' structures, with our DFT code for their energies, our DFT code for the band edges and the permittivity, and pydefect 0.10.1 for the correction", "known_error": "This sort of defect wasn't checked systematically, but donors' levels deeper than 0.1 eV were 0.4 eV from measured ones on average, and anion vacancies' 0.6 eV, and localised holes were up to 0.8 eV too deep; formation energies were 0.5 eV off for Schottky and Frenkel pairs, nearly all in halides, and a like calculation of neutral oxygen vacancies was 0.8 eV off. All those tests but the oxygen vacancies' had VASP's energies for the supercells, and not our DFT code's. The cells weren't relaxed again in our DFT code, which would usually change the energies only slightly. A capture's relaxation and emission peak are more sensitive to that."}, "notes": ["Charges from +2 to −2 were calculated, in a supercell of 72 atoms whose images lie 10.6 Å apart. There, at one mean-value k-point, away from Γ, VASP relaxed 18 defect structures with PBEsol, and then, with r²SCAN, the best at each charge that the defect held. A relaxation stops, often at its first step in the second functional, once it is predicted to gain under 4 meV more in the first or 8 meV in the second, and that gain is counted. One that runs out of steps may have up to 50 meV left. The size correction (after Kumagai and Oba) uses a static permittivity of 7.1 to 9.5 by axis.", "Each charge's spin was chosen at a k-point that splits degenerate levels, and in PBEsol unless another came close there, so a higher one may be the true one. Only the nearest neighbours are listed, so longer bonds may be left out. HSE06 often makes so wide a gap too narrow, by a few tenths of an eV or, in the widest, by over 2 eV, so levels may lie further from one edge or both than is given, and one just inside the true gap may be missed. The edges' error also passes into the formation energies of charged states, and of those with a shallow or localised carrier.", "The remaining notes are on the crystal's structure and ground state.", "The gap in r²SCAN is typically 20 to 30% too narrow, by our tests."], "caution": "Some of these results are doubtful; see the notes after them.", "values": {"host_band_gap_eV": 4.59, "stable_charges": [0, -1, -2], "further_charges_may_be_stable": true, "transition_levels": [{"charges": "0/-1", "above_valence_band_eV": null, "below_conduction_band_eV": null}, {"charges": "-1/-2", "above_valence_band_eV": 2.63, "below_conduction_band_eV": 1.96, "kind": "hole localised at the defect"}], "formation_energy_with_fermi_level_at_valence_band_top_eV": {"0": null, "-1": 5.38, "-2": 8.02}, "formation_energy_with_fermi_level_in_mid_gap_eV": 3.08, "growth_for_these_energies": {"favours_the_defect": "most", "chemical_potentials_from_elements_at_0_K_eV": {"Sn": -3.41, "Te": -1.92}, "in_equilibrium_with": ["O₂ gas at 1000 K and 1 bar", "solid SnO₂ from the Materials Project", "solid SrSnO₃ from the Materials Project"]}, "opposite_growth": {"chemical_potentials_from_elements_at_0_K_eV": {"Sn": -3.65, "Te": -1.11}, "in_equilibrium_with": ["solid SrTeO₄ from the Materials Project", "solid SrTe₃O₈ from the Materials Project"], "adds_to_formation_energy_eV": 1.05}, "unpaired_electrons": {"0": 2, "-1": 1, "-2": 0}, "capture_of_a_carrier": {"charge_before": -1, "captures": "electron", "zero_phonon_line_eV": 1.96, "relaxation_energy_eV": 1.19, "mean_phonon_energy_meV": 48, "huang_rhys_factor": 24.7, "classical_barrier_to_nonradiative_capture_eV": 0.13, "emission_peak_if_radiative_eV": 0.77, "emission_width_at_300_K_eV": 0.66}}, "structure": {"cell": {"a": 5.319, "c": 5.368}, "sites": [["Sr", "1a", 0, 0, 0], ["Sn", "1d", "1/3", "2/3", 0.5], ["Te", "1f", "2/3", "1/3", 0.5], ["O", "6l", 0.3847, 0.0186, 0.705]], "relaxed_in": "r²SCAN", "starting_structure": "a calculated one, made by putting other elements into a structure from the Materials Project or the Crystallography Open Database and relaxing it with the learned potential PET-OMat"}, "ground_state": {"method": "r²SCAN", "program": "our DFT code", "energy_above_hull_meV_per_atom": 0, "magnetic_order": "none"}, "notes_on_the_results": {"notes": ["Aligned by the mean electrostatic potential, HSE06's valence-band top lies 0.84 eV below r²SCAN's, and its conduction-band bottom 0.29 eV above r²SCAN's, whose gap is 3.46 eV with the supercell's settings. These values leave out spin–orbit coupling, which hardly changes the ground state's gap. Unless it is said below, a deep level stays put while those edges move, so its depth changes by that edge's shift.", "The formation energies and levels are from single points in our DFT code with r²SCAN, at the same k-point, on the structures that VASP relaxed: the perfect cell's and the defect's at charges of +2, +1, 0, −1 and −2, and also as the trapped hole distorts it. The elements' energies are our DFT code's too, as the chemical potentials are. The structures, the spins, the orbitals that decide which states count and the relaxation that follows a capture are VASP's. So are r²SCAN's own gap and band edges above, and the energy by which the perfect crystal traps a carrier, which therefore compares only roughly with the energies here.", "At the level (−1/−2) the hole is localised on a single O (one with 2 Sn and 1 Sr neighbours). Its energy is taken from the orbital that it empties, in the distorted cell with that orbital filled, since r²SCAN would spread it out, and moves with the valence-band top from r²SCAN to HSE06.", "At a charge of −2, it has 6 O at 2.07 Å, where Te had 6 O at 1.94 Å. At a charge of 0, with two unpaired electrons and 87% of the atoms' spin on six O, it has 6 O at 2.05 Å, where Te had 6 O at 1.94 Å. At a charge of −1 the defect has the localised hole. 84% of its orbital is on one O. The O's 2 bonds to Sn, of 2.00 to 2.07 Å, lengthen by 0.12 Å, and its bond to Sr, of 2.41 Å, lengthens by 0.15 Å.", "At a charge of −1 the defect can capture an electron from the conduction-band bottom, which frees 1.96 eV. The atoms then move, by 3.3 amu^½ Å in mass-weighted distance, and give 1.19 eV to phonons, so the emission peaks at 0.77 eV. Of that relaxation, 0.37 eV is the correction for the cell's size, mostly for the ions' polarisation beyond it. The motion and its forces are only those within the cell. By the forces that set off that motion, the phonons' mean energy is 48 meV, and so the Huang–Rhys factor is 25. That makes the band 0.56 eV wide at half its height in the cold, and 0.66 eV at 300 K. The two states' parabolas cross 0.13 eV up, which is the classical barrier to capture without light. Any error in HSE06's gap passes into these energies. Stiff modes rule the phonons' mean energy, so the Huang–Rhys factor is a lower bound. The electron is taken from its band's edge, though by this method it first traps itself in this crystal, by perhaps 0.21 eV, which would lower the zero-phonon line by as much. In our tests in GaN, this method's emission peaks were 0.15 to 0.9 eV too low.", "At a charge of +1, r²SCAN's own state would be stable. It is left out, since this method can't put a further hole's energy on the same footing as the trapped first one's, so the defect may well turn positive.", "These further numbers aren't settled. A state at a charge of +1 isn't counted, since this method can't put a further, loosely held hole on the same footing as the trapped first one. If it is counted, then by r²SCAN's own states, at +2, +1, 0, −1 and −2, without the trapped one, (+1/0) lies 0.83 eV above the valence-band top.", "At a charge of 0 the second hole comes out 1.68 eV less deep than the first, but from plain r²SCAN, which tends to spread such carriers. So that charge may well lie lower, and its energy and levels aren't settled. By this method a hole also traps itself in the perfect crystal, by 0.77 eV, so no more than the rest of its depth binds it to the defect.", "These numbers aren't settled, and are only for information. With the Fermi level at the valence-band top, the formation energy came out at 4.43 eV at a charge of 0. Counted from the valence-band top, the runs put the level (0/−1) at 0.95 eV.", "O₂ is taken as no richer than at 1000 K and 1 bar, and all else is at 0 K. With the Fermi level less than 0.59 eV below the conduction-band bottom its energy is below zero, so it would form until it had pushed the Fermi level back."]}, "run_times": {"this_property": ["Our DFT code, r²SCAN single point, 8 runs: from 8 s (9 atoms, 81 k-points) to 77 s (72 atoms, 1 k-point, spin-polarised, charged cell) on 4 vCPUs, summing to 6.0 min.", "Our DFT code, HSE06 single point with band energies (9 atoms, 4×4×4 k-mesh, bands at 1 k-point): 14 s on 16 vCPUs (Intel Xeon).", "Our DFT code, r²SCAN single point with band energies, 2 runs (9 atoms, 6×6×6 k-mesh): 16 s (bands at 4 k-points) and 26 s (bands at 18 k-points) on 4 vCPUs (Intel Xeon).", "Our DFT code, r²SCAN DFPT Γ-point phonons, permittivity and Born charges with their ground state (9 atoms, 81 k-points, further k-points of its own for the field's response): 53 s on 4 vCPUs (Intel Xeon 6975P-C).", "pydefect, finite-size charge corrections, 26 runs: 1 to 4 s each on 4 vCPUs, summing to 65 s.", "Its runs, timed or not, include those on the perfect crystal, and any on an element, but not those behind its hull of competing phases."]}}